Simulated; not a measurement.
{"material": "amorphous Hf₅₄La₄₆ oxide", "family": "optical oxide films and glasses", "design": {"base": "Hf", "second": "La", "second_percent": 46, "third": null, "third_percent": 0, "fourth": null, "fourth_percent": 0}, "nominal_atomic_percent": {"Hf": 19.49, "La": 16.61, "O": 63.9}, "method": "One cell of this glass, which learned potentials quenched from the melt and DFT then relaxed. One cell's values scatter about the glass's. Springs kept the hot anions from pairing. So fast a quench leaves more disorder than a real glass has, and the composition may really crystallise or unmix. VASP then calculated the cells in r²SCAN+rVV10 at one k-point, without spin. A cell counts as relaxed if no force is over 0.15 eV/Å. A learned potential proposes how the ions follow a strain or a field, and directions in which it slides are pinned. That can leave one cell's modulus a fifth too high. The moduli are Voigt's averages, an upper bound. Neighbours are counted within 1.32 times the cation's usual distance to its three nearest anions, and their means are over the cations. The mean bond length averages each kind of bond's median. The formation energy is from the elements' crystals and molecules, whose runs had their own cutoff and k-meshes, with no correction. The electrons' responses are plain r²SCAN's. The spectrum is of independent electrons on a finer mesh, with the empty bands raised by HSE06's shift. Tauc's line is fitted where α is 30,000 to 200,000 per cm, and no gap is given where it ends well below the cells' lowest transitions. The index is at 633 nm, from ε∞ in a finite field, with that spectrum's dispersion.", "check_against_measurements": {"summary": "Against measurements on dense films and bulk glasses of oxides and oxynitrides, this method's mean error, and its root-mean-square error in a change, were: density 1% low and 5% (45 cases); Young's modulus 18% low and 21% (29 cases); index 1% high and 3% (34 cases); dielectric constant κ 3% low and 37% (76 cases); Tauc gap 13% low and 23% (31 cases, and 1 with no value). Over amorphous materials of all sorts, they were 1% high and 2% for 50 bond lengths, and 1% high and 13% for 53 coordination numbers. No formation energy or thermal conductivity was compared.", "properties": {"density": {"bar": "met", "least_change_taken_as_resolved": "12%"}, "Young's modulus": {"bar": "missed, with an error in a change of 21% (23% among films), against a bar of 11% and 64% for predicting no change", "least_change_taken_as_resolved": "26%"}, "refractive index": {"bar": "missed, with an error in a change of 4.1% among films, against a bar of 3.5% and 19% for predicting no change", "least_change_taken_as_resolved": "7%"}, "dielectric constant κ": {"bar": "missed, with an error in a change of 37% (45% among films), against a bar of 15% and 90% for predicting no change", "least_change_taken_as_resolved": "57%"}, "Tauc gap": {"bar": "missed, with an error in a change of 23%, against a bar of 9% and 39% for predicting no change", "least_change_taken_as_resolved": "26%"}, "mean bond length": {"bar": "missed, with an error in a change of 2.7% among films, against a bar of 2% and 22% for predicting no change", "least_change_taken_as_resolved": "4%"}, "mean coordination number": {"bar": "missed, with an error in a change of 13% (15% among films), against a bar of 10% and 69% for predicting no change", "least_change_taken_as_resolved": "17%"}}}, "known_limit": "In the comparison with measurements, five of nine films with much La or Zr had a calculated κ of 1.6 to 1.8 times the measured one, though two of LaLuO₃ had a third too little. So a rise in κ that comes from adding either may not be real.", "atoms_in_the_cell": {"Hf": 19, "La": 16, "O": 62}, "density_g_per_cm3": 7.791, "youngs_modulus_gpa": 103.077, "mean_coordination": 6.571, "mean_bond_length_angstrom": 2.308, "formation_energy_ev_per_atom": -3.755, "static_dielectric_constant": 24.814, "refractive_index": 2.063, "tauc_gap_ev": 5.357, "bulk_modulus_gpa": 95.658, "shear_modulus_gpa": 39.032, "electronic_dielectric_constant": 4.132, "hse06_gap_between_levels_at_gamma_ev": 5.28, "failures": [], "structure_from_the_learned_potential": {"cubic_cell_side_angstrom": 11.241, "positions_angstrom": {"Hf": [[7.107, 2.032, 6.952], [6.105, 2.445, 0.807], [6.899, 8.257, 9.654], [2.927, 5.388, 8.642], [1.196, 5.45, 0.184], [4.054, 10.764, 1.707], [1.144, 10.814, 2.451], [7.002, 10.182, 1.26], [7.714, 6.783, 6.112], [9.98, 1.015, 5.614], [9.822, 0.944, 2.33], [0.424, 6.389, 6.251], [7.339, 10.135, 6.376], [1.194, 11.019, 8.845], [10.118, 8.859, 7.519], [9.611, 3.859, 0.425], [4.203, 8.475, 7.068], [7.908, 3.805, 3.793], [9.584, 5.652, 8.948]], "La": [[4.549, 5.433, 1.232], [10.708, 8.626, 11.043], [1.819, 10.218, 5.546], [5.38, 8.402, 3.922], [8.878, 0.927, 9.663], [0.252, 2.923, 7.879], [6.415, 4.672, 9.401], [9.648, 8.967, 3.768], [4.822, 0.291, 8.642], [3.366, 8.392, 10.654], [4.529, 4.905, 5.526], [1.2, 3.479, 3.704], [4.989, 1.441, 4.308], [2.132, 7.213, 3.083], [1.987, 2.079, 0.074], [8.03, 6.582, 1.254]], "O": [[7.557, 5.704, 4.424], [2.345, 5.027, 1.841], [0.646, 8.423, 6.599], [0.881, 9.089, 3.524], [3.22, 8.248, 5.294], [10.732, 10.553, 1.333], [5.376, 9.912, 6.014], [10.624, 7.363, 8.801], [4.463, 6.181, 3.48], [6.841, 8.332, 2.082], [10.305, 10.18, 9.014], [2.929, 11.205, 3.548], [3.432, 3.194, 4.422], [0.326, 3.731, 0.91], [7.992, 9.357, 10.873], [9.029, 4.575, 2.288], [3.102, 5.979, 10.672], [7.962, 8.475, 7.741], [10.361, 5.78, 11.019], [6.82, 2.483, 8.88], [8.411, 10.803, 2.563], [10.704, 5.026, 7.354], [4.383, 1.56, 1.532], [9.473, 10.213, 6.108], [5.701, 10.71, 2.892], [9.232, 1.932, 7.307], [5.625, 7.043, 6.363], [0.676, 1.558, 2.291], [9.713, 7.248, 5.972], [9.551, 3.695, 9.606], [3.198, 7.334, 8.39], [9.716, 7.801, 1.853], [4.798, 3.585, 11.05], [0.463, 0.33, 6.998], [8.074, 6.613, 9.978], [2.26, 11.033, 0.798], [2.113, 5.301, 6.798], [7.406, 4.056, 0.28], [5.148, 10.093, 0.163], [6.992, 0.798, 0.172], [5.166, 1.465, 6.678], [6.679, 3.36, 5.461], [3.634, 8.735, 2.027], [0.158, 2.514, 5.534], [2.741, 1.029, 9.374], [1.493, 4.269, 9.644], [9.383, 1.898, 0.664], [1.285, 7.393, 0.751], [5.704, 7.037, 10.808], [7.22, 0.021, 8.06], [4.548, 4.57, 7.982], [10.836, 11.234, 4.02], [9.238, 2.228, 3.905], [0.693, 5.803, 4.411], [7.671, 0.675, 5.456], [0.175, 1.328, 9.747], [6.391, 3.07, 2.735], [2.986, 10.172, 7.599], [1.448, 9.407, 9.958], [7.954, 5.47, 7.635], [7.551, 8.579, 4.984], [5.291, 9.089, 8.767]]}}, "structure_relaxed_by_dft": {"cubic_cell_side_angstrom": 11.208, "positions_angstrom": {"Hf": [[7.11, 2.012, 6.994], [6.065, 2.451, 0.794], [6.89, 8.265, 9.613], [2.939, 5.359, 8.627], [1.191, 5.44, 0.198], [4.042, 10.727, 1.677], [1.131, 10.776, 2.403], [6.998, 10.171, 1.243], [7.671, 6.78, 6.101], [9.965, 1.012, 5.614], [9.797, 0.964, 2.347], [0.386, 6.343, 6.268], [7.302, 10.106, 6.353], [1.203, 10.992, 8.813], [10.084, 8.825, 7.475], [9.573, 3.869, 0.454], [4.168, 8.487, 7.038], [7.877, 3.768, 3.798], [9.538, 5.608, 8.915]], "La": [[4.549, 5.472, 1.225], [10.671, 8.59, 10.988], [1.797, 10.201, 5.504], [5.361, 8.39, 3.908], [8.9, 0.929, 9.665], [0.305, 2.94, 7.835], [6.399, 4.675, 9.393], [9.62, 8.95, 3.743], [4.854, 0.327, 8.732], [3.353, 8.377, 10.606], [4.683, 4.858, 5.477], [1.278, 3.451, 3.714], [5.024, 1.349, 4.383], [2.122, 7.189, 3.097], [2.043, 2.113, 0.07], [7.999, 6.576, 1.232]], "O": [[7.407, 5.643, 4.466], [2.353, 5.0, 1.833], [0.629, 8.397, 6.535], [0.874, 9.065, 3.495], [3.196, 8.236, 5.26], [10.673, 10.525, 1.31], [5.34, 9.931, 5.926], [10.632, 7.288, 8.701], [4.46, 6.161, 3.472], [6.818, 8.313, 2.06], [10.286, 10.143, 8.97], [2.926, 11.154, 3.509], [3.497, 3.158, 4.434], [0.305, 3.731, 0.945], [8.004, 9.356, 10.83], [8.969, 4.588, 2.311], [3.081, 5.986, 10.634], [7.941, 8.446, 7.711], [10.334, 5.77, 10.968], [6.77, 2.444, 8.924], [8.386, 10.792, 2.558], [10.54, 4.957, 7.271], [4.327, 1.54, 1.41], [9.437, 10.186, 6.084], [5.692, 10.699, 2.853], [9.22, 1.924, 7.306], [5.6, 7.08, 6.341], [0.677, 1.549, 2.281], [9.669, 7.216, 5.923], [9.458, 3.677, 9.609], [3.18, 7.3, 8.32], [9.702, 7.769, 1.843], [4.738, 3.604, 11.013], [0.454, 0.334, 6.972], [8.07, 6.633, 9.937], [2.254, 10.956, 0.754], [1.968, 5.164, 6.896], [7.332, 4.108, 0.323], [5.15, 10.052, 0.12], [6.95, 0.801, 0.158], [5.168, 1.442, 6.733], [6.673, 3.3, 5.47], [3.655, 8.681, 1.994], [0.202, 2.482, 5.511], [2.746, 1.059, 9.346], [1.509, 4.229, 9.658], [9.292, 1.922, 0.704], [1.282, 7.382, 0.756], [5.687, 7.016, 10.723], [7.235, 0.014, 8.051], [4.574, 4.596, 7.928], [10.81, 11.197, 4.013], [9.227, 2.226, 3.924], [0.725, 5.759, 4.434], [7.625, 0.678, 5.445], [0.186, 1.337, 9.719], [6.389, 2.988, 2.737], [2.959, 10.164, 7.59], [1.437, 9.37, 9.906], [7.875, 5.462, 7.621], [7.531, 8.562, 4.962], [5.291, 9.092, 8.701]]}}, "run_times": ["melt and quench on the learned potential PET-MAD-S 1.6 (with VASP's single points, to correct its pressure), 6 runs (97 atoms): 4,872 to 12,311 s each on 4 vCPUs (AMD EPYC, Intel Xeon).", "r²SCAN+rVV10 relaxation in VASP, 6 runs (97 atoms): 567 to 5,102 s each on 16 vCPUs (AMD EPYC, Intel Xeon).", "r²SCAN response to a field in VASP, 4 runs (97 atoms): 1,496 to 4,645 s each on 16 vCPUs (AMD EPYC, Intel Xeon).", "r²SCAN+rVV10 force constants in VASP, 4 runs (97 atoms): 1,140 to 1,672 s each on 16 vCPUs (AMD EPYC, Intel Xeon).", "r²SCAN+rVV10 elastic constants in VASP, 6 runs (97 atoms): 1,439 to 3,985 s each on 16 vCPUs (AMD EPYC, Intel Xeon).", "HSE06 levels in VASP, 4 runs (97 atoms): 322 to 660 s each on 16 vCPUs (AMD EPYC, Intel Xeon).", "r²SCAN optical spectrum in VASP, 4 runs (97 atoms): 1,257 to 1,383 s each on 16 vCPUs (AMD EPYC)."]}